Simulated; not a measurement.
{"formula": "InF3", "space_group": "R-3c", "property": "Raman spectrum", "method": {"name": "harmonic modes at Γ, from force constants, Born charges and Raman tensors by perturbation theory in r²SCAN, with Placzek's formula for a powder's areas at 532 nm and 300 K, off resonance", "program": "The DFT code, with our own scripts for the modes, their symmetries and their areas", "known_error": "In our tests on 40 insulators, half of 110 measured Raman lines were met within 1.4%, and nine in ten within 7%; the line of largest area was the one that is measured strongest in 8 of 10 crystals (whose spectra we took from memory), and no efficiency was set against a measured one."}, "notes": ["Strongest means of largest area. Widths aren't calculated, and a narrow line may stand taller.", "Only a few kinds of bond are examined in naming a mode's motion, so it may also stretch others.", "The remaining notes are on the crystal's structure and ground state.", "The gap of a halide in r²SCAN is typically 25 to 35% too narrow, by our tests."], "values": {"lines_allowed_by_symmetry": 4, "strongest_line_cm-1": 227, "strongest_line_percent_of_area": 90, "strongest_line_efficiency_1e-9_per_cm_per_sr": 60, "total_efficiency_1e-9_per_cm_per_sr": 67, "lines": [{"frequency_cm-1": 118, "symmetry": "Eg", "area_percent_of_strongest": 5, "kinetic_energy_and_motion": "F 100%"}, {"frequency_cm-1": 227, "symmetry": "A1g", "area_percent_of_strongest": 100, "kinetic_energy_and_motion": "F 100%"}, {"frequency_cm-1": 268, "symmetry": "Eg", "area_percent_of_strongest": 4, "kinetic_energy_and_motion": "F 100%"}, {"frequency_cm-1": 414, "symmetry": "Eg", "area_percent_of_strongest": 2, "kinetic_energy_and_motion": "F 100%; stretches In–F"}], "optical_modes_by_where_symmetry_allows_them": {"Raman": "A1g + 3Eg", "infrared": "2A2u + 4Eu", "neither Raman nor infrared": "2A1u + 2A2g"}, "mean_electronic_permittivity": 2.23}, "structure": {"cell": {"a": 5.294, "c": 14.604}, "sites": [["In", "6b", 0, 0, 0], ["F", "18e", 0.3667, 0, 0.25]], "relaxed_in": "r²SCAN", "starting_structure": "a measured one from the Crystallography Open Database"}, "ground_state": {"method": "r²SCAN", "program": "dft", "energy_above_hull_meV_per_atom": 0, "magnetic_order": "none"}, "notes_on_the_results": {"notes": ["In the vibration at 227 cm⁻¹, with the largest move of an atom taken as 0.1 Å, the first-order changes of length include +0.03 Å for In–F (2.08 Å long).", "A separate calculation of its harmonic spectrum, by frozen waves, found no imaginary mode at its own wavevectors."]}, "run_times": {"this_property": ["r²SCAN DFPT Γ-point phonons, permittivity and Born charges with their ground state (8 atoms, 108 k-points, further k-points of its own for the field's response): 16 s on 16 vCPUs (AMD EPYC).", "r²SCAN DFPT Raman tensors and χ⁽²⁾ with their ground state (8 atoms, 3×3×3 k-mesh, 5×5×5 k-mesh for the density and further k-points of its own for the field's response): 12 s on 16 vCPUs (AMD EPYC).", "Together these used 7.5 vCPU-minutes."]}}